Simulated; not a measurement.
{"series": "Responses to fields and strains: GaN with 8 X on cation sites and 4 Nb on cation sites, in a cell of 48 formula units, stress-free", "what_changes": "the element X", "about": "These values are gathered from the members' own records, and the series may have further members that aren't given here. A pair of members is compared in the methods that have both. The methods disagree on it if two put it in opposite orders, each by more than any stated margin, and it's otherwise too close to tell if one is within that margin. Signs are counted likewise. A percentage is null where the mean size is within the margin. Agreement between methods doesn't show that they're right.", "quantities": [{"quantity": "the wurtzite phase's static permittivity along c", "methods_and_checks": ["DFT, for one domain at 0 K, from structures that the learned potential PET-MAD proposed. Each functional has its own relaxations. Against measurements, the static permittivity of stress-free cells in r²SCAN+rVV10 had errors of +0 to +1% (2 values) in GaN."], "members": [{"member": "Mg", "r²SCAN+rVV10": 11.77, "r²SCAN": 11.86, "PBEsol": 12.6, "LDA": 12.14, "HSE06": 11.56}, {"member": "Ca", "r²SCAN+rVV10": 12.83, "r²SCAN": 13.03, "PBEsol": 13.71, "LDA": 13.18, "HSE06": 12.7}, {"member": "Zn", "r²SCAN+rVV10": 12.32, "r²SCAN": 12.45, "PBEsol": 13.19, "LDA": 12.68, "HSE06": 12.06}], "agreement": {"margin": 0.05, "all methods": {"on_each_member's_sign": {"agree": 3, "disagree": 0}, "on_each_pair's_order": {"agree": 3, "disagree": 0}}, "r²SCAN against r²SCAN+rVV10": {"on_each_member's_sign": {"agree": 3, "disagree": 0}, "on_each_pair's_order": {"agree": 3, "disagree": 0}, "mean_difference": 0.14, "mean_absolute_difference_as_percent_of_the_mean_size": 1.1, "mean_absolute_difference_in_changes_between_members_as_percent_of_their_mean_size": 10.4}, "PBEsol against r²SCAN+rVV10": {"on_each_member's_sign": {"agree": 3, "disagree": 0}, "on_each_pair's_order": {"agree": 3, "disagree": 0}, "mean_difference": 0.86, "mean_absolute_difference_as_percent_of_the_mean_size": 7.0, "mean_absolute_difference_in_changes_between_members_as_percent_of_their_mean_size": 4.7}, "LDA against r²SCAN+rVV10": {"on_each_member's_sign": {"agree": 3, "disagree": 0}, "on_each_pair's_order": {"agree": 3, "disagree": 0}, "mean_difference": 0.36, "mean_absolute_difference_as_percent_of_the_mean_size": 2.9, "mean_absolute_difference_in_changes_between_members_as_percent_of_their_mean_size": 1.9}, "HSE06 against r²SCAN+rVV10": {"on_each_member's_sign": {"agree": 3, "disagree": 0}, "on_each_pair's_order": {"agree": 3, "disagree": 0}, "mean_difference": -0.2, "mean_absolute_difference_as_percent_of_the_mean_size": 1.6, "mean_absolute_difference_in_changes_between_members_as_percent_of_their_mean_size": 12.3}}}, {"quantity": "the wurtzite phase's e33, in C/m²", "methods_and_checks": ["DFT, for one domain at 0 K, from structures that the learned potential PET-MAD proposed. Each functional has its own relaxations. This quantity wasn't checked against measurements in GaN."], "members": [{"member": "Mg", "r²SCAN+rVV10": 1.08, "r²SCAN": 1.0, "PBEsol": 1.06, "LDA": 1.15, "HSE06": 1.02}, {"member": "Ca", "r²SCAN+rVV10": 1.08, "r²SCAN": 0.98, "PBEsol": 1.07, "LDA": 1.19, "HSE06": 0.96}, {"member": "Zn", "r²SCAN+rVV10": 0.92, "r²SCAN": 0.84, "PBEsol": 0.89, "LDA": 0.98, "HSE06": 0.85}], "agreement": {"margin": 0.015, "all methods": {"on_each_member's_sign": {"agree": 3, "disagree": 0}, "on_each_pair's_order": {"agree": 2, "disagree": 1}}, "r²SCAN against r²SCAN+rVV10": {"on_each_member's_sign": {"agree": 3, "disagree": 0}, "on_each_pair's_order": {"agree": 2, "disagree": 0, "too_close_to_tell": 1}, "mean_difference": -0.0867, "mean_absolute_difference_as_percent_of_the_mean_size": 8.4, "mean_absolute_difference_in_changes_between_members_as_percent_of_their_mean_size": 12.5}, "PBEsol against r²SCAN+rVV10": {"on_each_member's_sign": {"agree": 3, "disagree": 0}, "on_each_pair's_order": {"agree": 2, "disagree": 0, "too_close_to_tell": 1}, "mean_difference": -0.02, "mean_absolute_difference_as_percent_of_the_mean_size": 1.9, "mean_absolute_difference_in_changes_between_members_as_percent_of_their_mean_size": 12.5}, "LDA against r²SCAN+rVV10": {"on_each_member's_sign": {"agree": 3, "disagree": 0}, "on_each_pair's_order": {"agree": 2, "disagree": 0, "too_close_to_tell": 1}, "mean_difference": 0.08, "mean_absolute_difference_as_percent_of_the_mean_size": 7.8, "mean_absolute_difference_in_changes_between_members_as_percent_of_their_mean_size": 31.2}, "HSE06 against r²SCAN+rVV10": {"on_each_member's_sign": {"agree": 3, "disagree": 0}, "on_each_pair's_order": {"agree": 2, "disagree": 0, "too_close_to_tell": 1}, "mean_difference": -0.0833, "mean_absolute_difference_as_percent_of_the_mean_size": 8.1, "mean_absolute_difference_in_changes_between_members_as_percent_of_their_mean_size": 37.5}}}, {"quantity": "the wurtzite phase's d33 with its plane clamped, in pm/V", "methods_and_checks": ["DFT, for one domain at 0 K, from structures that the learned potential PET-MAD proposed. Each functional has its own relaxations. This quantity wasn't checked against measurements in GaN."], "members": [{"member": "Mg", "r²SCAN+rVV10": 3.48, "r²SCAN": 3.27, "PBEsol": 3.64, "LDA": 3.71, "HSE06": 3.28}, {"member": "Ca", "r²SCAN+rVV10": 4.31, "r²SCAN": 3.94, "PBEsol": 4.53, "LDA": 4.75, "HSE06": 3.78}, {"member": "Zn", "r²SCAN+rVV10": 2.71, "r²SCAN": 2.5, "PBEsol": 2.78, "LDA": 2.84, "HSE06": 2.53}], "agreement": {"margin": 0.05, "all methods": {"on_each_member's_sign": {"agree": 3, "disagree": 0}, "on_each_pair's_order": {"agree": 3, "disagree": 0}}, "r²SCAN against r²SCAN+rVV10": {"on_each_member's_sign": {"agree": 3, "disagree": 0}, "on_each_pair's_order": {"agree": 3, "disagree": 0}, "mean_difference": -0.263, "mean_absolute_difference_as_percent_of_the_mean_size": 7.5, "mean_absolute_difference_in_changes_between_members_as_percent_of_their_mean_size": 10.0}, "PBEsol against r²SCAN+rVV10": {"on_each_member's_sign": {"agree": 3, "disagree": 0}, "on_each_pair's_order": {"agree": 3, "disagree": 0}, "mean_difference": 0.15, "mean_absolute_difference_as_percent_of_the_mean_size": 4.3, "mean_absolute_difference_in_changes_between_members_as_percent_of_their_mean_size": 9.4}, "LDA against r²SCAN+rVV10": {"on_each_member's_sign": {"agree": 3, "disagree": 0}, "on_each_pair's_order": {"agree": 3, "disagree": 0}, "mean_difference": 0.267, "mean_absolute_difference_as_percent_of_the_mean_size": 7.6, "mean_absolute_difference_in_changes_between_members_as_percent_of_their_mean_size": 19.4}, "HSE06 against r²SCAN+rVV10": {"on_each_member's_sign": {"agree": 3, "disagree": 0}, "on_each_pair's_order": {"agree": 3, "disagree": 0}, "mean_difference": -0.303, "mean_absolute_difference_as_percent_of_the_mean_size": 8.7, "mean_absolute_difference_in_changes_between_members_as_percent_of_their_mean_size": 21.9}}}, {"quantity": "the wurtzite phase's thickness coupling kt², in %", "methods_and_checks": ["DFT, for one domain at 0 K, from structures that the learned potential PET-MAD proposed. Each functional has its own relaxations. This quantity wasn't checked against measurements in GaN."], "members": [{"member": "Mg", "r²SCAN+rVV10": 3.5, "r²SCAN": 3.0, "PBEsol": 3.3, "LDA": 3.8, "HSE06": 3.1}, {"member": "Ca", "r²SCAN+rVV10": 3.9, "r²SCAN": 3.2, "PBEsol": 3.8, "LDA": 4.6, "HSE06": 3.1}, {"member": "Zn", "r²SCAN+rVV10": 2.2, "r²SCAN": 1.9, "PBEsol": 2.1, "LDA": 2.4, "HSE06": 2.0}], "agreement": {"margin": 0.15, "all methods": {"on_each_member's_sign": {"agree": 3, "disagree": 0}, "on_each_pair's_order": {"agree": 2, "disagree": 0, "too_close_to_tell": 1}}, "r²SCAN against r²SCAN+rVV10": {"on_each_member's_sign": {"agree": 3, "disagree": 0}, "on_each_pair's_order": {"agree": 3, "disagree": 0}, "mean_difference": -0.5, "mean_absolute_difference_as_percent_of_the_mean_size": 15.6, "mean_absolute_difference_in_changes_between_members_as_percent_of_their_mean_size": 23.5}, "PBEsol against r²SCAN+rVV10": {"on_each_member's_sign": {"agree": 3, "disagree": 0}, "on_each_pair's_order": {"agree": 3, "disagree": 0}, "mean_difference": -0.133, "mean_absolute_difference_as_percent_of_the_mean_size": 4.2, "mean_absolute_difference_in_changes_between_members_as_percent_of_their_mean_size": 5.9}, "LDA against r²SCAN+rVV10": {"on_each_member's_sign": {"agree": 3, "disagree": 0}, "on_each_pair's_order": {"agree": 3, "disagree": 0}, "mean_difference": 0.4, "mean_absolute_difference_as_percent_of_the_mean_size": 12.5, "mean_absolute_difference_in_changes_between_members_as_percent_of_their_mean_size": 29.4}, "HSE06 against r²SCAN+rVV10": {"on_each_member's_sign": {"agree": 3, "disagree": 0}, "on_each_pair's_order": {"agree": 2, "disagree": 0, "too_close_to_tell": 1}, "mean_difference": -0.467, "mean_absolute_difference_as_percent_of_the_mean_size": 14.6, "mean_absolute_difference_in_changes_between_members_as_percent_of_their_mean_size": 35.3}}}, {"quantity": "the wurtzite phase's C33, in GPa", "methods_and_checks": ["DFT, for one domain at 0 K, from structures that the learned potential PET-MAD proposed. Each functional has its own relaxations. Against measurements, the stiffness of stress-free cells in r²SCAN+rVV10 had errors of −2 to +5% (5 values) in GaN."], "members": [{"member": "Mg", "r²SCAN+rVV10": 310.0, "r²SCAN": 308.0, "PBEsol": 291.0, "LDA": 310.0, "HSE06": 309.0}, {"member": "Ca", "r²SCAN+rVV10": 250.0, "r²SCAN": 249.0, "PBEsol": 236.0, "LDA": 250.0, "HSE06": 253.0}, {"member": "Zn", "r²SCAN+rVV10": 340.0, "r²SCAN": 336.0, "PBEsol": 322.0, "LDA": 345.0, "HSE06": 336.0}], "agreement": {"margin": 1.5, "all methods": {"on_each_member's_sign": {"agree": 3, "disagree": 0}, "on_each_pair's_order": {"agree": 3, "disagree": 0}}, "r²SCAN against r²SCAN+rVV10": {"on_each_member's_sign": {"agree": 3, "disagree": 0}, "on_each_pair's_order": {"agree": 3, "disagree": 0}, "mean_difference": -2.33, "mean_absolute_difference_as_percent_of_the_mean_size": 0.8, "mean_absolute_difference_in_changes_between_members_as_percent_of_their_mean_size": 3.3}, "PBEsol against r²SCAN+rVV10": {"on_each_member's_sign": {"agree": 3, "disagree": 0}, "on_each_pair's_order": {"agree": 3, "disagree": 0}, "mean_difference": -17.0, "mean_absolute_difference_as_percent_of_the_mean_size": 5.7, "mean_absolute_difference_in_changes_between_members_as_percent_of_their_mean_size": 5.6}, "LDA against r²SCAN+rVV10": {"on_each_member's_sign": {"agree": 3, "disagree": 0}, "on_each_pair's_order": {"agree": 3, "disagree": 0}, "mean_difference": 1.67, "mean_absolute_difference_as_percent_of_the_mean_size": 0.6, "mean_absolute_difference_in_changes_between_members_as_percent_of_their_mean_size": 5.6}, "HSE06 against r²SCAN+rVV10": {"on_each_member's_sign": {"agree": 3, "disagree": 0}, "on_each_pair's_order": {"agree": 3, "disagree": 0}, "mean_difference": -0.667, "mean_absolute_difference_as_percent_of_the_mean_size": 0.9, "mean_absolute_difference_in_changes_between_members_as_percent_of_their_mean_size": 7.8}}}]}